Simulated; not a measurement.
{"material": "amorphous Si₆₀La₂₄B₁₆ oxide", "nominal_atomic_percent": {"B": 5.71, "La": 8.57, "O": 64.29, "Si": 21.43}, "how_its_cells_were_made": "The learned potential PET-MAD-S 1.6 cooled 6 melts of about 98 atoms (starting temperature 4000 to 4500 K) at 110 to 120 K/ps, with its pressure corrected to DFT's, to 45% of their starting temperature, and then to 300 K in a few ps. VASP, in r²SCAN+rVV10 without spin, then relaxed each glass's atoms and volume at 0 K. Springs kept the hot anions from pairing. So fast a quench leaves more disorder than a real glass has, and the composition may really crystallise or unmix.", "cell": "Number 3 of 6. One cell's values scatter about the glass's.", "atoms_in_the_cell": {"B": 6, "La": 8, "O": 63, "Si": 21}, "structure": {"method": "A learned potential's quench, last relaxed in r²SCAN+rVV10 by our DFT code.", "cubic_cell_side_angstrom": 11.062, "positions_angstrom": {"B": [[2.22, 2.71, 5.43], [9.86, 3.32, 1.9], [7.09, 9.45, 5.25], [7.85, 4.82, 1.31], [9.07, 1.93, 9.78], [8.47, 8.45, 7.14]], "La": [[8.65, 0.91, 6.17], [2.74, 0.78, 10.37], [0.84, 4.03, 8.21], [6.9, 0.77, 2.85], [8.33, 4.8, 9.13], [3.64, 5.9, 5.46], [7.52, 7.95, 10.96], [4.88, 2.85, 7.53]], "O": [[7.88, 9.47, 6.41], [2.35, 9.92, 7.06], [8.98, 8.89, 8.34], [9.83, 2.97, 9.48], [1.52, 6.14, 1.69], [8.56, 7.2, 6.67], [7.61, 2.46, 4.73], [0.47, 8.57, 8.5], [9.28, 0.55, 9.74], [4.91, 1.82, 2.92], [7.54, 7.7, 2.12], [4.64, 2.87, 0.47], [3.02, 8.4, 2.22], [3.8, 7.8, 6.61], [1.41, 1.56, 8.41], [10.04, 8.95, 10.74], [10.36, 6.37, 4.91], [0.4, 8.48, 5.9], [6.78, 10.65, 4.77], [2.5, 2.52, 1.79], [10.6, 2.26, 6.71], [5.81, 4.37, 4.74], [7.47, 10.78, 0.73], [9.87, 5.05, 7.26], [7.48, 5.59, 0.28], [6.79, 8.24, 4.69], [3.51, 9.16, 9.12], [4.71, 8.23, 0.22], [1.22, 10.35, 0.0], [8.25, 5.08, 5.09], [4.06, 6.67, 9.2], [1.84, 1.44, 5.78], [4.96, 5.29, 7.23], [9.12, 4.3, 1.33], [3.4, 5.16, 0.21], [5.45, 6.53, 3.32], [9.26, 0.29, 3.97], [4.59, 0.86, 8.9], [2.17, 7.43, 10.69], [5.12, 9.91, 7.28], [4.29, 4.34, 2.67], [11.05, 10.8, 6.95], [9.57, 6.76, 9.63], [1.89, 3.26, 4.2], [0.1, 3.59, 2.23], [0.61, 1.18, 3.07], [5.46, 4.5, 9.59], [0.96, 5.07, 10.23], [1.65, 7.2, 4.01], [0.42, 8.53, 1.9], [5.45, 9.15, 2.59], [6.81, 10.49, 9.35], [7.15, 3.71, 7.05], [6.7, 6.71, 8.91], [1.49, 6.01, 6.34], [9.35, 2.05, 2.07], [6.98, 4.45, 2.34], [3.97, 10.67, 0.95], [6.55, 1.07, 7.29], [2.92, 3.52, 6.28], [10.16, 10.69, 1.57], [7.67, 2.05, 10.2], [3.2, 3.3, 9.35]], "Si": [[4.13, 3.99, 10.45], [10.15, 8.2, 9.28], [7.73, 0.36, 10.36], [1.26, 2.64, 2.84], [5.71, 4.92, 3.19], [5.35, 5.91, 8.64], [1.92, 5.87, 0.13], [0.71, 6.99, 5.34], [9.28, 5.89, 6.02], [5.78, 0.01, 8.21], [1.63, 7.6, 2.41], [0.74, 1.22, 7.0], [3.72, 9.12, 7.46], [6.37, 7.91, 3.16], [0.02, 9.65, 0.76], [4.22, 9.22, 1.51], [0.82, 9.41, 7.14], [10.15, 0.72, 2.73], [3.6, 7.89, 10.11], [4.11, 2.84, 2.03], [7.26, 3.86, 5.45]]}}, "density": {"method": "The volume that VASP's r²SCAN+rVV10 gave after the learned potential's quench.", "known_error": "It was 4% from the measured density (root mean square) in 45 oxide glasses and dense films.", "g_per_cm3": 3.4}, "thermal_conductivity": {"method": "Calculated by the harmonic theory of Allen and Feldman, in r²SCAN+rVV10 without spin, by our plane-wave PAW DFT code. That relaxed the cell's atoms again at its volume, to 0.003 eV/Å, and found its force constants by perturbation theory, at 500 eV and Γ. They were interpolated to 4×4×4 wavevectors, with the long-ranged forces of the Born charges. A mode's diffusivity sums its couplings to the others by the heat flux, and we gave that sum's delta function a Gaussian's standard deviation of 1.4 meV, which is four spacings of the lower half of the modes. The modes have Bose–Einstein statistics, and the structure is frozen at every temperature. Anharmonicity, the long free paths of sound waves, any electrons' heat and a film's interfaces are left out.", "known_error": "It usually reads low, and it failed its check on films. For about 55 bulk oxide glasses at room temperature, it gave a median 0.8 of the measured value, and 0.65 to 1.1 for eight in ten. About a quarter of those were measured as diffusivities, which we multiplied by our own heat capacities. For 19 oxide and nitride films the median was 0.8 too, but that range was 0.5 to 1.6, and it predicted the changes between one laboratory's films no better than assuming none. In–Zn and In–Ga–Zn oxides read 0.45 to 0.75, and no oxide of Hf or Zr could be checked. Other temperatures are nearly unchecked, and the cold values can be much lower still, as Si₃N₄'s was at 100 K.", "at_300_k_w_per_m_k": 0.633, "along_x_y_and_z_at_300_k_w_per_m_k": [0.645, 0.595, 0.66], "by_temperature_w_per_m_k": {"100 K": 0.34, "150 K": 0.453, "200 K": 0.532, "250 K": 0.59, "300 K": 0.633, "400 K": 0.695, "500 K": 0.734, "600 K": 0.76}}, "dielectric_response": {"method": "Perturbation theory in r²SCAN+rVV10 by our DFT code, on a shifted 2×2×2 mesh, with the ions' part from the harmonic modes at Γ. One soft mode can dominate that part in a cell.", "known_error": "These weren't themselves checked against measurements. In 356 oxide cells both constants were a median 2% above those of a method in VASP, whose static constant erred by about 25% against measured oxides. That one was 1.6 to 1.8 times too high for five of nine films with much La or Zr, and only 0.4 to 0.6 of the four highest measured constants, those of Nb₂O₅, SrTa₂O₆, LaLuO₃ and a bismuth borate.", "electronic_dielectric_constant": 2.7, "static_dielectric_constant": 8.26, "mean_born_charges_e": {"B": 2.26, "La": 3.93, "O": -1.79, "Si": 3.24}}, "run_times": ["r²SCAN+rVV10 relaxation, perturbation theory with a field and Allen–Feldman sums in our DFT code (98 atoms): 328 s on 16 vCPUs (AMD EPYC)."]}